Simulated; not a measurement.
{"formula": "ScAu", "space_group": "Pm-3m", "property": "relaxed structure and formation energy", "method": {"name": "r²SCAN", "program": "our DFT code", "known_error": "On alloys and other crystals with few anions or none in our tests, it missed measured formation enthalpies by 0.05 eV per atom and volumes by 1.5% on average."}, "notes": ["A learned potential took the relaxation's first steps, and DFT finished it. No distortion of lower symmetry was looked for, except any that an order of spins or orbitals brings, so the crystal may be unstable against one.", "The values with spin–orbit coupling rest on a further run, with no atom moved. All the others leave it out. In our tests on six compounds, our DFT code and VASP differed by 0.01 eV per atom on average in the coupling's effect on the formation energy.", "The hull is built from a list of measured and predicted phases of these elements, in the same method. Most of those were relaxed by a learned potential and then loosely by DFT, which in a few left the potential's cell as it was.", "In our tests the cohesive energies of 22 transition metals missed by 0.4 eV per atom on average, and a compound carries its elements' errors in proportion.", "The states at the Fermi level are averaged over about 0.1 eV.", "The formation energy is relative to hcp Sc (ferromagnetic in r²SCAN, unlike the real metal; the moments lower it by about 40 meV per atom) and fcc Au."], "values": {"formation_energy_eV_per_atom": -0.856, "energy_above_hull_meV_per_atom": 0, "cohesive_energy_eV_per_atom": 4.58, "band_gap_eV": 0.0, "states_at_fermi_level_per_eV_per_atom": 0.59, "unenhanced_sommerfeld_coefficient_mJ_per_K2_per_mol_of_atoms": 1.38, "density_g_per_cm3": 10.37, "volume_Å3_per_atom": 19.38, "magnetic_order": "none", "formation_energy_with_spin_orbit_eV_per_atom": -0.888, "band_gap_with_spin_orbit_eV": 0.0, "states_at_fermi_level_with_spin_orbit_per_eV_per_atom": 0.63, "dimensions_of_bonding": 3, "is_polar": false, "nearest_neighbours_Å": {"Sc–Au": 2.93}, "neighbours": {"Sc": "8 Au at 2.93 Å and 6 Sc at 3.38 Å", "Au": "8 Sc at 2.93 Å and 6 Au at 3.38 Å"}, "lowest_mixture_of_other_formulas": [{"formula": "Sc2Au3", "space_group": "I4/mmm", "share_of_atoms": 0.625, "formation_energy_eV_per_atom": -0.858, "structure_is_from": "Alexandria"}, {"formula": "Sc2Au", "space_group": "Pnma", "share_of_atoms": 0.375, "formation_energy_eV_per_atom": -0.715, "structure_is_from": "the Materials Project"}], "energy_above_that_mixture_meV_per_atom": -51}, "measured": ["Measured at an unlisted temperature: a = 3.370 Å (Transactions of the Metallurgical Society of AIME 224, 1082, 1962; COD 1510291). The relaxed volume is 1.2% larger.", "The measured enthalpy of formation is −0.789 ± 0.031 eV per atom, taken here to be of the form with space group Pm-3m (quoted by Nepal et al., arXiv:2007.11150, 2020).", "The measured melting point is 1953 K (Gerbes, thesis, 2002).", "A measured enthalpy of formation is usually for about 298 K, and from the elements in their standard states. It includes zero-point motion and the heat that the compound and its elements take up from 0 K, which a calculated formation energy leaves out.", "Measured: band gap 0 eV (CsCl type, a metal, no gap).", "Measured: formation enthalpy -0.789 eV/atom.", "Measured: formation enthalpy -152 kJ/mol.", "Measured: volume 19.14 Å³/atom (diffraction)."], "structure": {"cell": {"a": 3.384}, "sites": [["Sc", "1a", 0, 0, 0], ["Au", "1b", 0.5, 0.5, 0.5]], "relaxed_in": "r²SCAN", "before_relaxation": {"source": "a measured one from the Crystallography Open Database", "space_group": "Pm-3m", "cell": {"a": 3.37}, "sites": [["Sc", "1a", 0, 0, 0], ["Au", "1b", 0.5, 0.5, 0.5]]}}, "notes_on_the_results": {"notes": ["Another structure of this formula, one built by analogy with a form of YAu, in space group Cmcm, lies 5 meV per atom below the crystal, which counts as a tie, and its volume is about 3% larger.", "The relaxed crystal is itself among the listed phases, one from the Materials Project, and the Materials Project or the COD lists a sample in its space group.", "No lower state came from starting with parallel or opposed spins."]}, "run_times": {"relaxation_and_ground_state": ["Our DFT code, r²SCAN single point, 10 runs: from 1 s (2 atoms, 1,372 k-points, light settings) to 22 s (4 atoms, 1,024 k-points, spin-polarised, light settings) on 4 vCPUs, summing to 56 s.", "Our DFT code, r²SCAN relaxation, 2 runs (2 atoms, 4 steps): 6 s (2,916 k-points) and 9 s (5,488 k-points) on 4 vCPUs (AMD EPYC).", "Our DFT code, r²SCAN single point with band energies (2 atoms, 1,024 k-points, bands at 190 k-points): 2 s on 4 vCPUs (AMD EPYC).", "Our DFT code, r²SCAN single point with density of states (2 atoms, 3,456 k-points): 3 s on 4 vCPUs (Intel Xeon 6975P-C).", "Our DFT code, r²SCAN+SOC single point with density of states (2 atoms, 3,456 k-points): 26 s on 4 vCPUs (Intel Xeon 6975P-C).", "Together these used 6.8 vCPU-minutes."]}}